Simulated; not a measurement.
{"formula": "Mg2PdCuGe2", "space_group": "Ibam", "property": "optical response and colour of a metal", "method": {"name": "r²SCAN", "program": "dft", "known_error": "In our tests on 21 metals, its reflectance near 633 nm missed the measured one by 4 percentage points in the median, but by 19 to 28 in copper, TiN and AuAl₂, and in an earlier test by 38 in VN."}, "notes": ["The spectrum is that of independent particles, without local fields or spin–orbit coupling. The free electrons' damping isn't calculated, but taken as 0.1 eV. The transitions between bands are smeared by 0.1 eV, and their lifetimes, which would smooth peaks and dips, are left out.", "A reflectance is a flat surface's at normal incidence, and the colour is that of its mirror reflection in daylight. They and ε are means over polarisations. The film is free-standing and has that mean ε, and the sunlight is AM1.5G. The sphere is far smaller than the wavelength, and a value for a range is a mean over photon energy. The dip is the lowest clear local minimum from 390 to 750 nm, and its place is only rough.", "The lowest plasmon is taken as the first energy at which ε₁ rises through zero with an ε₂ under 2, or under 5 if that zero is sharp. The strongest peak of energy loss can lie far higher."], "structure": {"cell": {"a": 5.697, "b": 12.497, "c": 5.746}, "sites": [["Mg", "8j", 0.2442, 0.1589, 0], ["Pd", "4a", 0, 0, 0.25], ["Cu", "4b", 0.5, 0, 0.25], ["Ge", "8j", 0.2389, 0.3769, 0]], "relaxed_in": "r²SCAN", "starting_structure": "a calculated one from the Alexandria database"}, "values": {"unscreened_plasma_energy_of_free_electrons_eV": 5.39, "least_unscreened_plasma_energy_over_polarisations_eV": 4.89, "polarisation_of_plasmon_and_onset": "along a", "lowest_plasmon_eV": 2.48, "interband_onset_eV": null, "width_of_clear_window_above_plasmon_eV": 0.0, "reflectance_percent": {"450 nm": 29, "550 nm": 52, "633 nm": 66, "650 nm": 68}, "permittivity_at_633_nm": {"ε1": -8.0, "ε2": 7.6}, "dip_in_reflectance": {"wavelength_nm": 470, "reflectance_percent": 27}, "interband_ε2": {"0.5 eV": 65, "0.75 eV": 40, "1 eV": 27, "1.25 eV": 20, "1.5 eV": 16, "2 eV": 6.9, "3 eV": 8.9, "5 eV": 7.4}, "plasmonic_quality_−ε1/ε2_at_633_nm": 1.1, "colour_CIELAB": {"L*": 76, "a*": 9, "b*": 26, "C*": 28}, "sunlight_absorbed_by_an_opaque_piece_percent": 36, "daylight_through_a_10_nm_film_percent": 53, "width_of_hyperbolic_range_eV": 0.0, "absorption_of_a_small_sphere_in_water_um2_per_um3": {"400 to 700 nm": 26, "700 to 1350 nm": 4.8}, "mean_interband_ε2_from_800_to_2500_nm": 30}, "ground_state": {"method": "r²SCAN", "program": "dft", "energy_above_hull_meV_per_atom": 39, "magnetic_order": "none"}, "notes_on_the_results": {"notes": ["The free electrons' plasma energy is 5.39 eV (5.8 along a, 4.9 along b and 5.5 along c). The plasmon is given for light polarised along a, where the crystal conducts best. With the transitions between bands, the lowest plasmon lies at 2.48 eV, where that polarisation's ε₁ rises through zero and ε₂, with the free electrons' part, is 3.8. With such a loss a zero counts only if its width is under a fifth of its energy, and this one's width is 0.46 eV. By axis, the lowest plasmons are: 2.48 eV along a, none under 8 eV (a zero at 2.34 eV is too damped) along b and none under 8 eV (a zero at 2.50 eV is too damped) along c.", "Up to 8 eV, the mean ε₂ of the transitions between bands has a local peak of 13 at 3.5 eV. For light polarised along a, the ε₂ of the transitions between bands is already over 1 at 0.3 eV, the lowest energy that is looked at, so no onset is given. It is over 1 at the plasmon, so no clear window, in which it would stay under 1, opens there.", "At 633 nm, by axis, ε is −10 + 5.7i along a, −6.4 + 8.3i along b and −7.7 + 8.9i along c. Depending on the polarisation, it reflects 76% along a, 60% along b and 64% along c, a contrast of 16 points.", "Between 0.5 and 5 eV, a small sphere of it in water absorbs with its most prominent peak at 2.32 eV, where its cross-section for each volume is 48 μm² per μm³ and ε is −3.1 + 3.8i for the polarisation that absorbs most. By 5 eV that cross-section has risen further, to 73. The sphere's plasmon needs ε₁ near −3.5 and a small ε₂.", "From 3.75 eV to 3.92 eV, ε₁ is negative for one polarisation and positive for another, and that is the widest of several such stretches. But to count as hyperbolic it has to be larger in size than ε₂ in both, and no such range is 0.05 eV wide. Within that stretch it comes nearest at 3.86 eV, where ε is 0.02 + 14i along a, 0.50 + 13i along b and −0.49 + 13i along c."]}, "run_times": {"this_property": ["r²SCAN single point with independent-particle optics (12 atoms, 288 k-points, 144-point k-mesh for the optics, 158 bands, k·p interpolation between the k-points): 2.2 min on 4 vCPUs (AMD EPYC)."]}}